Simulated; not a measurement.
{"formula": "LaCuGe", "space_group": "P-6m2", "property": "Bader charges", "method": {"name": "r²SCAN, with Bader's analysis of the density", "program": "our DFT code", "known_error": "In our tests on over 100 crystals, our DFT code's and VASP's mean charges of an element differed by 0.01 e in the median, and by about 0.3 e at most, in perchlorates, where our DFT code's match a calculation with all the electrons."}, "notes": ["A Bader charge is not an oxidation state: in a salt it's usually smaller, and in an alloy it also counts how the atoms share the space.", "Our own script averages the atoms' charges, and gives any maximum of the density on a bond between two like atoms of a non-metal or metalloid to those atoms.", "Electrons between the atoms, as in an electride, count as an atom's unless the density has a maximum there."], "caution": "The crystal's structure or ground state is in some doubt; see the notes after the results.", "structure": {"cell": {"a": 4.239, "c": 4.249}, "sites": [["La", "1a", 0, 0, 0], ["Cu", "1d", "1/3", "2/3", 0.5], ["Ge", "1f", "2/3", "1/3", 0.5]], "relaxed_in": "r²SCAN", "starting_structure": "a calculated one from the Materials Project"}, "values": {"mean_charges_e": {"La": 1.54, "Cu": -0.46, "Ge": -1.08}, "mean_basin_volumes_Å3": {"La": 22.9, "Cu": 18.3, "Ge": 25.0}}, "ground_state": {"method": "r²SCAN", "program": "our DFT code", "energy_above_hull_meV_per_atom": 23, "magnetic_order": "none"}, "notes_on_the_results": {"notes": ["The remaining notes are on the crystal's structure and ground state.", "The crystal lies 23 meV per atom above another structure of this formula, one built by analogy with a form of CeCuGe, in space group P6_3/mmc."]}, "run_times": {"this_property": ["Our DFT code, r²SCAN single point with Bader charges (3 atoms, 16×16×16 k-mesh): 27 s on 4 vCPUs (AMD EPYC)."]}}